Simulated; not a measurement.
{"formula": "FeSnF4", "space_group": "P-1", "property": "surface energy and band edges", "of": {"face": "(0 0 1)", "termination": "Sn, with 2 F at 0.89 Å beneath it as cut"}, "method": {"name": "r²SCAN+U (U = 2.5 eV on Fe) on a slab, with HSE06 for the band edges that are marked so", "program": "dft", "known_error": "Magnets with a gap are untested, and on ten faces of other crystals ionisation energies were on average 0.8 eV too low in r²SCAN and 0.4 eV off in HSE06, and up to 1.7 and 1.1 too low. No slab in those tests had a U."}, "notes": ["The slab was started in the crystal's magnetic order, and no other was tried at the face.", "The moments are sizes, for each element's outermost atoms, however deep those lie. Each is within a sphere whose radius is about 0.4 of its atom's shortest bond, so a change in that bond at the face changes the value by that alone.", "The cut breaks 14.4 Sn–F (2.26 to 2.50 Å) bonds per nm², for the two new faces together.", "In the slab's middle, the orbitals that have a U started from the crystal's own filling. Near its faces they went on from a thinner slab's, which had started from that too. The free atoms were slightly shaken. The outer ions' other fillings weren't searched, and one may lie lower.", "The slab is bare and stoichiometric. A learned potential (PET-OMat) chose its cut and starting positions, from which r²SCAN+U relaxed it, with its middle held. A reconstruction may have been missed.", "The values leave out spin–orbit coupling.", "The remaining notes are on the crystal's structure and ground state.", "In our tests on five chlorides and bromides, the gap in r²SCAN with a U was up to 1.5 eV too narrow. We have tested no fluoride, whose gap may be several eV too narrow.", "r²SCAN+U can choose the wrong magnetic order, or give one to a crystal that really has none."], "caution": "Some of these results are doubtful; see the notes after them.", "values": {"surface_energy_J_per_m2": 0.2, "ionisation_energy_eV": 4.98, "electron_affinity_eV": 2.48, "ionisation_energy_hse06_eV": 5.12, "electron_affinity_hse06_eV": 2.1, "gap_at_face_eV": 2.5, "tensile_surface_stress_averaged_over_directions_N_per_m": -0.3, "outer_atoms_move_out_from_slab_middle_A": {"Sn": -0.35}, "moment_within_spheres_of_topmost_atoms_μB": {"Fe": 3.44}, "their_moment_within_spheres_in_the_crystal_μB": {"Fe": 3.44}}, "structure": {"cell": {"a": 5.11, "b": 5.433, "c": 6.808, "alpha": 71.26, "beta": 69.96, "gamma": 89.39}, "sites": [["Fe", "1a", 0, 0, 0], ["Fe", "1e", 0.5, 0.5, 0], ["Sn", "2i", 0.2339, 0.7371, 0.5365], ["F", "2i", 0.017, 0.9805, 0.3141], ["F", "2i", 0.1756, 0.4656, 0.3169], ["F", "2i", 0.2311, 0.349, 0.873], ["F", "2i", 0.3699, 0.8368, 0.8727]], "relaxed_in": "r²SCAN+U (U = 2.5 eV on Fe)", "starting_structure": "a calculated one from the Alexandria database", "slab": {"atoms": 48, "thickness_A": 24.1, "surface_cell": {"a": 5.11, "b": 5.43, "gamma": 89.4}}}, "ground_state": {"method": "r²SCAN+U", "program": "dft", "energy_above_hull_meV_per_atom": 19, "magnetic_order": "antiferromagnetic"}, "notes_on_the_results": {"notes": ["In HSE06 the crystal and the slab may have their open shells in different states, so its band edges are less sure."]}, "run_times": {"this_property": ["The learned potential PET-OMat, first guess at the structure, which DFT may not use (24 atoms): 9 s on 4 vCPUs (AMD EPYC).", "The learned potential PET-OMat, screening and relaxations of candidate slabs, 4 runs: from 2.3 min (at most 96 atoms, 1 face) to 7.2 min (at most 96 atoms, 14 faces) on 16 vCPUs, summing to 17 min.", "r²SCAN+U relaxation in a fixed cell, 13 runs (spin-polarised): from 35 s (24 atoms, 48 k-points, 6 steps) to 18 min (72 atoms, 6 k-points, cell with vacuum, 8 steps) on 16 vCPUs, summing to 80 min.", "r²SCAN+U single point, 20 runs (spin-polarised): from 12 s (24 atoms, 48 k-points) to 7.5 min (120 atoms, 8 k-points, cell with vacuum) on 16 vCPUs, summing to 36 min.", "r²SCAN+U single point with band energies, 6 runs (spin-polarised): from 10 s (24 atoms, 24 k-points, bands at 1 k-point) to 19 min (120 atoms, 8 k-points, bands at 22 k-points, cell with vacuum) on 16 vCPUs, summing to 41 min.", "HSE06 single point with band energies (24 atoms, 24 k-points, bands at 3 k-points, spin-polarised): 41 s on 16 vCPUs (AMD EPYC).", "HSE06 single point, 4 runs (spin-polarised, cell with vacuum): from 16 min (24 atoms, 9 k-points) to 3.3 h (72 atoms, 3 k-points) on 16 vCPUs, summing to 7.2 h.", "HSE06 single point (72 atoms, 3 k-points, spin-polarised, cell with vacuum): 77 min on 32 vCPUs (AMD EPYC).", "HSE06 single point, with its SCF unconverged, 3 runs (72 atoms, 3 k-points, spin-polarised, cell with vacuum): 9.0 to 11 min each on 16 vCPUs (AMD EPYC), summing to 29 min.", "HSE06 single point, with its SCF unconverged (72 atoms, 3 k-points, spin-polarised, cell with vacuum): 12 min on 32 vCPUs (AMD EPYC).", "Together these used 218 vCPU-hours.", "These runs were for 5 cuts of its faces together."]}}